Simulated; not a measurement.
{"formula": "Rb2Mg2O3", "space_group": "P2_1/c", "property": "relaxed structure and formation energy", "method": {"name": "r²SCAN", "program": "dft", "known_error": "On oxides and halides in our tests, it missed measured formation enthalpies by 0.07 eV per atom and volumes by 1% on average. Its competing phases and elements may have used any of our builds. Put on one zero, their energies agreed within 0.13 meV per atom in nine of ten, but about one magnetic run in fifty ended in another state."}, "notes": ["A learned potential took the relaxation's first steps, and DFT finished it. No distortion of lower symmetry was looked for, except any that an order of spins or orbitals brings, so the crystal may be unstable against one.", "The hull is built from a list of measured and predicted phases of these elements, in the same method. Most of those were relaxed by a learned potential and then loosely by DFT, which in a few left the potential's cell as it was.", "A label such as O1 counts that element's sites, in the structure's order.", "The formation energy is relative to bcc Rb, hcp Mg and O₂ molecules.", "The gap in r²SCAN is typically 20 to 30% too narrow, by our tests."], "values": {"formation_energy_eV_per_atom": -2.089, "energy_above_hull_meV_per_atom": 66, "cohesive_energy_eV_per_atom": 4.01, "band_gap_eV": 3.63, "gap_is_direct": false, "least_direct_gap_eV": 3.69, "density_g_per_cm3": 3.95, "volume_Å3_per_atom": 16.06, "magnetic_order": "none", "dimensions_of_bonding": 3, "is_polar": false, "nearest_neighbours_Å": {"Mg–O": 1.98, "Rb–O": 2.67}, "neighbours": {"Rb": "6 O (4 at 2.67 to 2.90 and 2 at 3.27 to 3.29 Å), 2 Mg at 3.10 and 3.21 Å and 1 Rb at 3.12 Å [1 more O at 3.45 Å]", "Mg": "4 O at 1.98 to 2.08 Å [MgO₄ tetrahedron, angles 93 to 118°]", "O1": "2 Mg at 1.98 Å (180° apart) and 4 Rb (2 at 2.67 and 2 at 2.74 Å)", "O2": "3 Mg (1 at 2.05, 1 at 2.06 and 1 at 2.08 Å) and 4 Rb (2 at 2.76 to 2.90 and 2 at 3.27 to 3.29 Å)"}, "shortest_distances_of_other_pairs_Å": {"Mg–Mg": 2.84}, "lowest_mixture_of_other_formulas": [{"formula": "Rb6MgO4", "space_group": "P6_3mc", "share_of_atoms": 0.524, "formation_energy_eV_per_atom": -1.413, "structure_is_by_analogy": true}, {"formula": "MgO", "space_group": "Fm-3m", "share_of_atoms": 0.476, "formation_energy_eV_per_atom": -2.973, "structure_is_from": "the Materials Project"}], "energy_above_that_mixture_meV_per_atom": 66}, "structure": {"cell": {"a": 5.943, "b": 6.223, "c": 6.619, "beta": 113.26}, "sites": [["Rb", "4e", 0.1815, 0.1195, 0.4209], ["Mg", "4e", 0.3381, 0.6046, 0.5783], ["O", "2a", 0, 0, 0], ["O", "4e", 0.4161, 0.6496, 0.3053]], "relaxed_in": "r²SCAN", "before_relaxation": {"source": "a calculated one from the Alexandria database", "space_group": "P2_1/c", "cell": {"a": 6.034, "b": 6.323, "c": 6.68, "beta": 113.53}, "sites": [["Rb", "4e", 0.1811, 0.1215, 0.4217], ["Mg", "4e", 0.3376, 0.6044, 0.578], ["O", "2a", 0, 0, 0], ["O", "4e", 0.4165, 0.6496, 0.3054]]}}, "notes_on_the_results": {"notes": ["Through its 4 O, Mg shares an edge with 1 Mg, and corners with 5 Mg (Mg–O–Mg 133 to 180°). That count leaves out Rb.", "Learned potentials relaxed some other structures of this formula and put them higher, and DFT didn't calculate them, so one may still be lower. The nearest is in space group P4_32_12, and is estimated to lie about 25 meV per atom higher.", "The relaxed crystal is itself among the listed phases, one built by analogy.", "No moments survive from a start with parallel spins.", "The band gap is indirect, from the zone-boundary point k = (0.5, 0, 0) to Γ. The least direct gap lies at Γ. Here k is in the reciprocal axes of the conventional cell."]}, "run_times": {"relaxation_and_ground_state": ["The learned potential PET-MAD, first guess at the structure, which DFT may not use (14 atoms): 13 s on 4 vCPUs (Intel Xeon).", "r²SCAN single point, 2 runs (14 atoms): 21 s (40 k-points, spin-polarised) and 25 s (162 k-points) on 4 vCPUs (Intel Xeon).", "r²SCAN relaxation (14 atoms, 40 k-points, 4 steps): 14 s on 4 vCPUs (Intel Xeon).", "r²SCAN single point with band energies (14 atoms, 40 k-points, bands at 114 k-points): 12 s on 16 vCPUs (Intel Xeon).", "r²SCAN single point with band energies (14 atoms, 40 k-points, bands at 49 k-points): 24 s on 4 vCPUs (Intel Xeon).", "Together these used 9.7 vCPU-minutes."]}}